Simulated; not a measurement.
{"formula": "AgScP2S6", "space_group": "P-31c", "property": "point defect", "of": {"defect": "N on S's site"}, "method": {"name": "HSE06 supercell at one k-point, with the atoms held where r²SCAN+rVV10 left them after a search in PBEsol, and corrected for its size", "program": "VASP 6.6.1, with our DFT code for the band gap and the permittivities, and pydefect 0.10.1 for the correction", "known_error": "Only two deep acceptors' levels were checked, which were 0.06 and 0.13 eV deeper than measured; it binds localised holes less deeply than our study in r²SCAN, by up to 2 eV in the widest gaps."}, "notes": ["Charges from +1 to −1 were calculated, in a supercell of 60 atoms whose images lie 10.7 Å apart. There, at one mean-value k-point, away from Γ, VASP relaxed seven defect structures with PBEsol, and then, with r²SCAN+rVV10, the best at each charge that the defect held. A relaxation stops, often at its first step in the second functional, once it is predicted to gain under 4 meV more in the first or 8 meV in the second, and that gain is counted. One that runs out of steps may have up to 50 meV left. The size correction (after Kumagai and Oba) uses a static permittivity of 5.4 to 12.4 by axis.", "Only the nearest neighbours are listed, so longer bonds may be left out.", "The remaining notes are on the crystal's structure and ground state.", "r²SCAN+rVV10 puts Cu's and Ag's filled d levels too high, so such a compound's gap is typically 0.6 to 1.1 eV too narrow, and can close."], "caution": "Some of these results are doubtful; see the notes after them.", "structure": {"cell": {"a": 6.163, "c": 12.914}, "sites": [["Ag", "2c", "1/3", "2/3", 0.25], ["Sc", "2a", 0, 0, 0.25], ["P", "4f", "1/3", "2/3", 0.6644], ["S", "12i", 0.0303, 0.3383, 0.6209]], "relaxed_in": "r²SCAN+rVV10", "starting_structure": "a measured one from the Crystallography Open Database"}, "values": {"host_band_gap_eV": 2.96, "stable_charges": [0, -1], "further_charges_may_be_stable": true, "transition_levels": [{"charges": "0/-1", "above_valence_band_eV": null, "below_conduction_band_eV": null}]}, "ground_state": {"method": "r²SCAN+rVV10", "program": "our DFT code", "energy_above_hull_meV_per_atom": 0, "magnetic_order": "none"}, "notes_on_the_results": {"notes": ["VASP then ran HSE06 on two of the defect's structures and on the perfect cell, with the atoms held. Those are the states that were stable in r²SCAN or might become so, and the hybrid hasn't tested any other charge. The valence-band top is the perfect cell's highest level, moved by r²SCAN's step from its k-point to the true top, and the gap of 3.0 eV is HSE06's by our DFT code.", "As the Fermi level rises through the gap, the defect's charge goes from 0 to −1. (0/−1) isn't settled: at a charge of 0, the study in r²SCAN, with self-interaction taken out, traps its hole, and the hybrid binds it less than that study does, and by under 0.6 eV if at all, on a structure from that study. It isn't known whether the defect can turn positive.", "Counting from the valence-band top, the study from r²SCAN+rVV10's energies, in the same gap, has (0/−1) at 0.87 eV. That study's energy at a charge of 0 isn't plain r²SCAN's, whose self-interaction tends to spread a carrier. The trapped hole's energy is taken from its orbital, as calculated in the same structure without that carrier.", "At a charge of −1, it has 1 P at 1.58 Å, where S had 1 P at 2.03 Å, and lies 0.5 Å off the site, and one Ag atom has moved 1.1 Å towards the defect's site.", "With self-interaction taken out, the study in r²SCAN traps a hole 0.87 eV from the valence-band top, at a charge of 0. Methods can differ by half an eV or more on such a carrier, even on one structure.", "These further numbers aren't settled. A state at a charge of 0 isn't counted, since a carrier is bound less than in r²SCAN with its self-interaction taken out. If it is counted, then by HSE06's own states, at 0 and −1, (0/−1) lies 0.54 eV above the valence-band top. The energy of so spread a hole depends on the cell. At its one k-point, the perfect crystal's highest filled level lies 0.04 eV below the valence-band top, and the hole gains up to 0.10 eV by exchange with itself.", "No starting structure put a second hole into the first one's distortion, so a state with two may lie lower than any here, which would deepen its level or add one.", "HSE06 often makes so wide a gap too narrow, by a few tenths of an eV or, in the widest, by over 2 eV, so levels may lie further from one edge or both than is given, and one just inside the true gap may be missed."]}, "run_times": {"this_property": ["Our DFT code, r²SCAN single point, 2 runs (20 atoms): 9 s (32 k-points) and 14 s (108 k-points) on 4 vCPUs (AMD EPYC).", "Our DFT code, r²SCAN single point with band energies, 3 runs (20 atoms, 32 k-points): from 7 s (bands at 31 k-points) to 9 s (bands at 26 k-points) on 16 vCPUs (AMD EPYC), summing to 24 s.", "Our DFT code, r²SCAN single point with band energies (20 atoms, 75 k-points, bands at 4 k-points): 10 s on 4 vCPUs (AMD EPYC).", "Our DFT code, HSE06 single point with band energies (20 atoms, 32 k-points, bands at 4 k-points): 1.7 min on 16 vCPUs (AMD EPYC).", "Our DFT code, r²SCAN DFPT Γ-point phonons, permittivity and Born charges with their ground state (20 atoms, 48 k-points, further k-points of its own for the field's response): 64 s on 16 vCPUs (AMD EPYC).", "pydefect, finite-size charge corrections, 24 runs: 2 to 5 s each on 4 vCPUs (AMD EPYC), summing to 82 s.", "Its runs, timed or not, include those on the perfect crystal, and the semilocal search for the defect's structures."]}}